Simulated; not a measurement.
{"formula": "Zn(IO3)2", "space_group": "P2_1", "property": "Seebeck coefficient against doping and temperature", "of": {"carriers": "holes"}, "method": {"name": "Boltzmann equation at a constant relaxation time, on r²SCAN's bands with spin–orbit coupling", "program": "The DFT code and BoltzTraP2 26.3.1", "known_error": "In our only tests with gaps over 1 eV in r²SCAN, on three oxides and TiCoSb, whose gaps reach 2.2 eV, it fell short of all 14 measured coefficients, typically by a third. Our checks add no k-points between the lines that a note describes, so a value can occasionally be off by several times what they show, above all where many bands cross near an edge, as in a supercell."}, "notes": ["Each mass is that of one parabolic band with as many holes and the same conductivity or Seebeck coefficient.", "The values without an axis are for grains of all orientations side by side. In so low a symmetry the axes are the conductivity's principal ones, which are found anew at each doping and temperature.", "While one sign of carrier conducts, the coefficient depends on how the relaxation time changes with energy, and not on its length. The second set of values has scattering in proportion to the density of states, which in doped crystals missed measurements by more, nearly always falling short, and sometimes had the wrong sign.", "Doping only moves the Fermi level in the static crystal's bands, which is crude at 10²¹ per cm³. Phonon drag and polarons are left out, and whether the crystal can be so doped or so heated isn't calculated.", "The remaining notes are on the crystal's structure and ground state.", "The gap in r²SCAN is typically 20 to 30% too narrow, by our tests."], "caution": "Some of these results are doubtful; see the notes after them.", "values": {"net_doping_per_cm3": [1e+18, 1e+19, 1e+20, 1e+21], "seebeck_coefficient_microvolt_per_K": {"300 K": [726, 528, 330, 136], "600 K": [791, 592, 394, 198], "900 K": [826, 628, 429, 232]}, "seebeck_coefficient_with_scattering_by_density_of_states_microvolt_per_K": {"300 K": [695, 496, 299, 111], "600 K": [767, 569, 371, 176], "900 K": [807, 609, 410, 214]}, "seebeck_coefficient_by_axis_microvolt_per_K": {"best conducting": {"300 K": [728, 530, 332, 144], "600 K": [800, 602, 404, 208], "900 K": [833, 634, 436, 238]}, "second": {"300 K": [718, 519, 321, 123], "600 K": [772, 574, 376, 177], "900 K": [810, 611, 413, 216]}, "third": {"300 K": [741, 543, 344, 141], "600 K": [797, 599, 401, 203], "900 K": [834, 636, 437, 239]}}, "conductivity_over_relaxation_time_1e18_per_ohm_m_s": {"300 K": [0.0066, 0.066, 0.65, 5.5], "600 K": [0.0044, 0.044, 0.43, 3.9], "900 K": [0.0033, 0.033, 0.33, 3.1]}, "conductivity_over_relaxation_time_by_axis_1e18_per_ohm_m_s": {"best conducting": {"300 K": [0.0095, 0.095, 0.93, 7.9], "600 K": [0.0067, 0.067, 0.66, 6.1], "900 K": [0.0052, 0.052, 0.52, 4.9]}, "second": {"300 K": [0.007, 0.07, 0.68, 5.7], "600 K": [0.0041, 0.041, 0.41, 3.6], "900 K": [0.0029, 0.029, 0.28, 2.6]}, "third": {"300 K": [0.0032, 0.032, 0.32, 3.0], "600 K": [0.0023, 0.023, 0.23, 2.1], "900 K": [0.0018, 0.018, 0.18, 1.7]}}, "fermi_level_below_the_valence_band_top_eV": {"300 K": [-0.17, -0.11, -0.04, 0.03], "600 K": [-0.38, -0.26, -0.14, -0.01], "900 K": [-0.62, -0.44, -0.26, -0.07]}, "conductivity_mass_in_electron_masses": {"300 K": [4.3, 4.3, 4.4, 5.1], "600 K": [6.4, 6.4, 6.5, 7.2], "900 K": [8.5, 8.5, 8.6, 9.2]}, "seebeck_mass_in_electron_masses": {"300 K": [6.1, 6.1, 6.0, 5.3], "600 K": [5.0, 5.0, 5.0, 4.7], "900 K": [4.4, 4.4, 4.4, 4.2]}, "highest_power_factor_over_relaxation_time_1e10_W_per_m_K2_s": {"300 K": 11, "600 K": 15, "900 K": 16}, "doping_at_that_power_factor_per_cm3": {"300 K": 6e+20, "600 K": 1e+21, "900 K": 1e+21}, "seebeck_coefficient_at_that_power_factor_microvolt_per_K": {"300 K": 184, "600 K": 198, "900 K": 232}, "gap_of_these_bands_eV": 3.65}, "structure": {"cell": {"a": 5.493, "b": 5.176, "c": 9.42, "beta": 90.47}, "sites": [["Zn", "2a", 0.2312, 0, 0.2449], ["I", "2a", 0.2629, 0.433, 0.5669], ["I", "2a", 0.2698, 0.9139, 0.8995], ["O", "2a", 0.0129, 0.769, 0.3751], ["O", "2a", 0.0929, 0.7167, 0.776], ["O", "2a", 0.1507, 0.7902, 0.066], ["O", "2a", 0.338, 0.2219, 0.419], ["O", "2a", 0.4465, 0.2318, 0.1036], ["O", "2a", 0.4704, 0.2828, 0.6948]], "relaxed_in": "r²SCAN", "starting_structure": "a calculated one from the Materials Project"}, "ground_state": {"method": "r²SCAN", "program": "dft", "energy_above_hull_meV_per_atom": 0, "magnetic_order": "none"}, "notes_on_the_results": {"notes": ["The bands have a gap of 3.65 eV, against a gap of 3.72 eV without spin–orbit coupling.", "Within 0.3 eV of their top, the valence bands have maxima at a point near k = (0.5, 0.18, 0) (2 valleys), at a point near k = (0.24, 0, −0.15) (2 valleys, 0.11 eV lower), at the zone-boundary point k = (0, 0.5, 0.5) (one valley, 0.16 eV lower), at a point near k = (0.01, 0, −0.21) (2 valleys, in one spin–orbit branch, 0.26 eV lower) and further off at other points. Here k is in the reciprocal axes of the conventional cell. Valleys with a barrier of under 15 meV between them count as one. Where the coupling parts the spins, a valley that is named for a point may lie beside it. Where two bands cross, the interpolation can make the crossing look like a valley.", "The sums count the calculated bands' states within 1.2 eV of the band edges, with BoltzTraP2's limit on the Fermi function's argument (fd._FD_XMAX) set to 60. For the second set, our script finds the mean squared velocity at each energy in bins of 0.005 meV, on up to eight randomly shifted k-meshes.", "BoltzTraP2 interpolated the bands from 945 k-points that symmetry leaves distinct, and misses further points near the edges by about 1 meV. The crystal's lattice planes lie up to 9.4 Å apart, so each k-point near a band edge was put on a line of 12 across the zone, at right angles to those planes. As a check, the sums were repeated with lines of half as many, and with a Fourier series that is smoother from one line to the next, each time with other random shifts. That changes the given tables of Seebeck coefficients and conductivities by 1% or less, with a coefficient's size taken as at least 86 μV/K and at most 500.", "The highest power factor is sought among the dopings of 10¹⁷ to 10²¹ per cm³ that give the coefficient the carriers' own sign, and leave the Fermi level within 0.5 eV of the gap. At 600 and 900 K it is still rising at one of those limits."]}, "run_times": {"this_property": ["r²SCAN+SOC single point with band energies, 4 runs (18 atoms, 36 k-points): from 60 s (bands at 48 k-points) to 2.4 min (bands at 137 k-points) on 16 vCPUs (Intel Xeon), summing to 7.3 min.", "r²SCAN+SOC single point with band energies, 3 runs (18 atoms, 36 k-points): from 2.2 min (bands at 185 k-points) to 5.0 min (bands at 186 k-points) on 16 vCPUs (Intel Xeon), summing to 10 min.", "BoltzTraP2, band interpolation and Boltzmann transport, 3 runs (18 atoms, 32 bands): from 50 s (945 irreducible k-points) to 51 s (588 irreducible k-points) on 4 vCPUs (AMD EPYC), summing to 2.5 min.", "BoltzTraP2, band interpolation and search for valleys (18 atoms, 32 bands, 394 irreducible k-points): 4 s on 4 vCPUs (AMD EPYC).", "Together these used 4.9 vCPU-hours."]}}